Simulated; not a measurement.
{"formula": "BaSr5Ca2", "space_group": "Pbam", "property": "Bader charges", "method": {"name": "r²SCAN, with Bader's analysis of the density", "program": "our DFT code", "known_error": "In our tests on over 100 crystals, our DFT code's and VASP's mean charges of an element differed by 0.01 e in the median, and by about 0.3 e at most, in perchlorates, where our DFT code's match a calculation with all the electrons."}, "notes": ["Sites are numbered by element in the order of the structure's list, and are given only where an element's atoms differ by 0.05 e or more.", "A Bader charge is not an oxidation state: in a salt it's usually smaller, and in an alloy it also counts how the atoms share the space.", "Our own script averages the atoms' charges, and gives any maximum of the density on a bond between two like atoms of a non-metal or metalloid to those atoms.", "Electrons between the atoms, as in an electride, count as an atom's unless the density has a maximum there."], "values": {"mean_charges_e": {"Ba": 0.51, "Sr": 0.42, "Ca": -1.3}, "charges_of_unlike_sites_e": {"Sr1": 0.29, "Sr2": 0.55, "Sr3": 0.34}, "mean_basin_volumes_Å3": {"Ba": 48.3, "Sr": 45.3, "Ca": 79.3}}, "structure": {"cell": {"a": 8.514, "b": 17.011, "c": 5.986}, "sites": [["Ba", "2a", 0, 0, 0], ["Sr", "2c", 0, 0.5, 0], ["Sr", "4g", 0.0009, 0.252, 0], ["Sr", "4h", 0.2474, 0.6265, 0.5], ["Ca", "4h", 0.2482, 0.3729, 0.5]], "relaxed_in": "r²SCAN", "starting_structure": "a calculated one from the Alexandria database"}, "ground_state": {"method": "r²SCAN", "program": "our DFT code", "energy_above_hull_meV_per_atom": 34, "magnetic_order": "none"}, "run_times": {"this_property": ["Our DFT code, r²SCAN single point with Bader charges (16 atoms, 96 k-points): 25 s on 16 vCPUs (AMD EPYC)."]}}